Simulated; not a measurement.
{"formula": "Cs2NaFeCl6", "space_group": "Fm-3m", "property": "a magnetic insulator's quasiparticle gap, and each spin's band edges", "method": {"name": "spin-polarised G₀W₀, starting from the crystal as relaxed in r²SCAN+U+rVV10 (U = 2.5 eV on Fe)", "program": "VASP 6.6.1", "settings": {"start": "r²SCAN"}, "as_run": ["G₀W₀ from r²SCAN, by VASP, on its structure and magnetic order from r²SCAN+U+rVV10, with the screening's full dependence on frequency and without spin–orbit coupling or phonons. The d orbitals of Fe are filled as in the ground state, but neither r²SCAN nor G₀W₀ has a U.", "The shifts are those of like states in self-consistent r²SCAN+U, at the edges' k-points and others near them in energy. That run has a U of 4 eV, starts from the collinear filling of the d orbitals, and tries no other."], "by_quantity": ["band gap, least direct gap: G₀W₀ from r²SCAN", "band gap: G₀W₀ from r²SCAN with spin–orbit coupling"], "spin_orbit_shift_from": {"band gap": "r²SCAN+U"}, "in_general": "One step of many-body perturbation theory corrects each spin's band edges, in the ground state's magnetic order. Multiplets and phonons are left out, as is spin–orbit coupling unless named. Against 15 magnets' measured, mostly optical gaps, G₀W₀ from r²SCAN missed by 0.35 eV on average. From HSE06 it was near for Mn²⁺, and otherwise 0.8–1.8 eV too wide. In one more, nearly gapless in r²SCAN, both were far too narrow. VASP calculates every self-energy. Our own scripts extrapolate its results in mesh and basis, carry the basis's effect from state to state by a fit, interpolate between k-points, and add spin–orbit shifts from r²SCAN+U, or else PBEsol+U.", "caveats": ["In tests on several magnets, a second GW code with other pseudopotentials gave gaps up to 0.6 eV wider or narrower, which the stated numerical error doesn't cover."]}, "caution": "Some of these results are doubtful; see the notes after them.", "values": {"band_gap_by_G₀W₀_from_r²SCAN_in_eV": 3.89, "least_direct_gap_within_one_spin_by_G₀W₀_from_r²SCAN_in_eV": 3.89, "splitting_of_the_conduction_edge_between_the_spins_by_G₀W₀_from_r²SCAN_in_eV": 0, "splitting_of_the_valence_edge_between_the_spins_by_G₀W₀_from_r²SCAN_in_eV": 0, "edges_in_opposite_spins_by_G₀W₀_from_r²SCAN": false, "band_gap_of_the_r²SCAN_run_from_which_G₀W₀_starts_in_eV": 1.68, "margin_from_the_conduction_edge_up_to_the_lowest_empty_d_level_by_G₀W₀_from_r²SCAN_in_eV": 0, "band_gap_by_G₀W₀_from_r²SCAN_with_spin–orbit_coupling_in_eV": 3.86, "splitting_of_the_conduction_edge_between_the_spins_by_G₀W₀_from_r²SCAN_with_spin–orbit_coupling_in_eV": 0, "margin_from_the_conduction_edge_up_to_the_lowest_empty_d_level_by_G₀W₀_from_r²SCAN_with_spin–orbit_coupling_in_eV": 0}, "structure": {"cell": {"a": 10.265}, "sites": [["Cs", "8c", 0.25, 0.25, 0.25], ["Na", "4a", 0, 0, 0], ["Fe", "4b", 0.5, 0.5, 0.5], ["Cl", "24e", 0.2664, 0, 0]], "relaxed_in": "r²SCAN+U+rVV10 (U = 2.5 eV on Fe)", "starting_structure": "a measured one from the Crystallography Open Database"}, "notes_on_the_results": {"notes": ["G₀W₀ from r²SCAN, by VASP, on its structure and magnetic order from r²SCAN+U+rVV10, with the screening's full dependence on frequency and without spin–orbit coupling or phonons. The d orbitals of Fe are filled as in the ground state, but neither r²SCAN nor G₀W₀ has a U.", "Band gap by G₀W₀: 3.89 eV, direct. That is in the zone of the magnetic cell, which is twice as large as the crystal's primitive cell and folds its bands. Other k-points, in another valley or along a flat band, lie so near an edge in energy that whether the gap is direct is too close to tell.", "By their charge within the atoms' spheres, the states at the top are 57% Cl p and 21% Fe d, and those at the bottom 81% Fe d. In these runs r²SCAN's own gap is 1.68 eV. The electrons' permittivity ε∞, in the RPA on r²SCAN's orbitals, is 3.0 on the finest mesh. The quasiparticles' weights Z are 0.75 at the top and 0.64 at the bottom.", "Convergence: meshes of 2 and 8 k-points, with the screening and the empty bands cut off at 100 eV, put the two edge states 4.24 eV apart. Extrapolating the mesh changes that by +0.01 eV, and extrapolating the basis by −0.37 eV. These steps are numerical, and only their sum is G₀W₀'s gap. The basis's effect was found on a coarse mesh, in the chemical cell with parallel spins, with cutoffs of up to 320 eV, and carried to these states by a fit on their orbitals. The gap's numerical error is about ±0.17 eV, mostly from the basis.", "With spin–orbit coupling and the spins along c, the gap is 3.86 eV. The shifts are those of like states in self-consistent r²SCAN+U, at the edges' k-points and others near them in energy. That run has a U of 4 eV, starts from the collinear filling of the d orbitals, and tries no other."], "on_the_method": {"caveats": ["Its least direct gap is in the zone of its magnetic cell, which is larger than the crystal's primitive cell and folds its bands, so an indirect gap can appear direct.", "The gap's numerical error is about ±0.17 eV, mostly from the basis."], "uncertainty_of_the_calculation": {"band gap": "0.17 eV"}}}, "run_times": {"this_calculation": ["VASP, G₀W₀@r²SCAN quasiparticle energies with ground states in r²SCAN+U and r²SCAN, 2 runs (100 eV screening cutoff, spin-polarised): 2.9 min (10 atoms, 1 k-point, 656 bands) and 34 min (20 atoms, 2 k-points, 1,312 bands) on 16 vCPUs.", "VASP, G₀W₀@r²SCAN quasiparticle energies with ground states in r²SCAN+U and r²SCAN, 3 runs (spin-polarised): from 16 min (10 atoms, 1 k-point, 2,624 bands, 260 eV screening cutoff) to 1.7 h (20 atoms, 2×2×2 k-mesh, 1,312 bands, 100 eV screening cutoff) on 32 vCPUs, summing to 2.3 h.", "VASP, r²SCAN+U band energies with and without spin–orbit coupling, including ground states in r²SCAN+U and r²SCAN (20 atoms, 1 k-point, spin-polarised): 24 min on 16 vCPUs (Intel Xeon).", "Together these used 90 vCPU-hours."]}}